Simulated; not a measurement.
{"material": "amorphous Ti₀.₆Sc₀.₄O₁.₈ on 4H-SiC", "family": "amorphous insulators on GaN and silicon carbide", "design": {"channel": "4H-SiC", "host": "Ti", "guest": "Sc", "share": 0.4, "nitrogen": 0}, "what": "one cell of amorphous Ti₀.₆Sc₀.₄O₁.₈", "formula": "Sc16Ti24O72", "method": "Quenched from the melt with the learned potential PET-MAD, which also gave the vibrations, and relaxed with its cell in r²SCAN (our DFT code). The gap with vibrations is from one snapshot, so its difference from the gap at rest is noisy. A gap is at Γ. It passes over one filled level for every 20 anions, and up to as many empty ones that are spread over fewer than ten atoms. The optical permittivity is from r²SCAN in VASP.", "check_against_measurements": {"summary": "Barriers for holes were compared with 18 photoemission values from three groups, mostly of simple oxides on GaN. A change of insulator within one group's values was 0.63 eV off, against 1.03 eV for predicting no change, but among the metal oxides alone it was hardly better than predicting no change. Barriers for electrons failed the same check (1.6 eV off, no better than no change), and oxynitrides, the interface's own dipole and the other properties are unchecked.", "properties": {"barrier for holes": {"bar": "missed, with an error in a change of 0.63 eV, where 0.5 was allowed and predicting no change gives 1.03", "least_change_taken_as_resolved": "0.65 eV"}}, "failed": {"barrier for electrons": "an error in a change of 1.63 eV, against a bar of 0.50 and 1.60 for predicting no change"}}, "known_limit": "Against 12 measured cases on GaN and SiC, ten of this method's conduction edges were within about 0.8 eV, as often high as low. MgO's was about 3 eV too low, and that of an oxide of Al and Ti 1.5 eV too high. So a change in the barrier for electrons between insulators was no better than predicting none.", "caveats": ["By our own rule, a cell is partly crystallised if its cations' strongest Bragg peak is over half a perfect crystal's. Glassy ones have 0.15 to 0.4 of it, and some lie between.", "The hybrid's gaps of these glasses can miss those of real films by about 2 eV either way. Silica's is 9.9 eV against a measured 8.9 (Afanas'ev and Stesmans, 2000), and MgO's barriers on GaN are 2.3 eV for holes and 0.1 for electrons, against a measured 1.2 and 2.8 (Supardan and colleagues, 2019)."], "quench_ps": 13.8, "partly_crystallised": false, "density_g_cm3": 3.354, "optical_permittivity_zz": 4.258, "gap_ev": {"r2scan": 3.512, "hse06": 4.72, "dielectric_dependent_pbe0": 5.34, "dielectric_dependent_pbe0_with_vibrations": 4.916}, "cations": {"Sc": {"anions_around": 5.875, "median_bond_angstrom": 2.126}, "Ti": {"anions_around": 5.333, "median_bond_angstrom": 1.929}}, "largest_force_left_ev_angstrom": 0.039, "structure_from_learned_potential": {"lattice_angstrom": [[11.439, 0.0, 0.0], [0.0, 11.439, 0.0], [0.0, 0.0, 11.439]], "sites_fractional": [["Ti", 0.1794, 0.806, 0.269], ["Sc", 0.7504, 0.2784, 0.2818], ["O", 0.6065, 0.5967, 0.4447], ["Ti", 0.3836, 0.0048, 0.5732], ["O", 0.4639, 0.2062, 0.8264], ["O", 0.722, 0.414, 0.7301], ["Ti", 0.1987, 0.557, 0.3392], ["Ti", 0.0254, 0.2573, 0.6247], ["Ti", 0.8775, 0.1233, 0.4614], ["O", 0.1193, 0.3739, 0.7184], ["Ti", 0.5941, 0.2442, 0.5043], ["O", 0.2775, 0.7182, 0.3668], ["O", 0.9903, 0.9647, 0.7716], ["O", 0.6178, 0.8443, 0.5914], ["O", 0.0168, 0.8212, 0.2105], ["O", 0.2144, 0.8419, 0.1115], ["O", 0.7724, 0.0668, 0.7526], ["O", 0.5679, 0.6272, 0.1221], ["O", 0.8616, 0.2381, 0.5799], ["Ti", 0.7472, 0.9929, 0.1159], ["O", 0.8788, 0.5553, 0.5624], ["O", 0.9391, 0.2832, 0.7678], ["O", 0.9837, 0.2031, 0.9505], ["Ti", 0.5629, 0.742, 0.0184], ["O", 0.6391, 0.6924, 0.8897], ["Ti", 0.1401, 0.0135, 0.4474], ["O", 0.1171, 0.4285, 0.257], ["O", 0.7174, 0.1418, 0.4248], ["O", 0.5594, 0.8332, 0.3635], ["O", 0.1162, 0.5985, 0.4705], ["O", 0.6996, 0.2456, 0.8773], ["Ti", 0.4652, 0.2794, 0.2365], ["Ti", 0.1465, 0.9813, 0.7439], ["Sc", 0.4757, 0.4675, 0.4271], ["O", 0.9742, 0.0118, 0.3763], ["O", 0.1604, 0.9201, 0.5968], ["Ti", 0.0437, 0.8662, 0.0679], ["Ti", 0.9705, 0.1294, 0.0808], ["O", 0.0736, 0.2323, 0.1631], ["Sc", 0.244, 0.6831, 0.0432], ["Sc", 0.6493, 0.9693, 0.444], ["Ti", 0.3194, 0.1502, 0.8629], ["O", 0.6301, 0.2133, 0.663], ["O", 0.1486, 0.1684, 0.3587], ["O", 0.2035, 0.8736, 0.84], ["O", 0.0862, 0.4323, 0.9639], ["Sc", 0.2067, 0.1064, 0.1986], ["O", 0.224, 0.9656, 0.3073], ["O", 0.0907, 0.833, 0.4185], ["Ti", 0.3634, 0.5966, 0.6951], ["Sc", 0.3759, 0.8906, 0.8628], ["O", 0.7353, 0.3698, 0.144], ["O", 0.3689, 0.8502, 0.5388], ["O", 0.4963, 0.4405, 0.2414], ["Sc", 0.0699, 0.5186, 0.6163], ["Sc", 0.9911, 0.5753, 0.9227], ["O", 0.789, 0.816, 0.7595], ["Sc", 0.2117, 0.7507, 0.5318], ["Ti", 0.9243, 0.8569, 0.4294], ["O", 0.6634, 0.8392, 0.0956], ["Sc", 0.6806, 0.7727, 0.2642], ["O", 0.5955, 0.1929, 0.2219], ["O", 0.8943, 0.9567, 0.0518], ["O", 0.4582, 0.7269, 0.7356], ["O", 0.6914, 0.3607, 0.4303], ["O", 0.824, 0.7607, 0.3656], ["O", 0.3332, 0.5062, 0.0593], ["O", 0.7304, 0.952, 0.272], ["O", 0.3952, 0.4623, 0.7609], ["O", 0.9796, 0.6128, 0.753], ["Ti", 0.7008, 0.5398, 0.8491], ["Sc", 0.6121, 0.0865, 0.8384], ["O", 0.6468, 0.0634, 0.0096], ["O", 0.4044, 0.7594, 0.985], ["O", 0.5595, 0.9131, 0.8303], ["O", 0.5781, 0.4677, 0.9182], ["O", 0.495, 0.3173, 0.0637], ["Ti", 0.8563, 0.9435, 0.6958], ["O", 0.2338, 0.2654, 0.951], ["Sc", 0.5356, 0.3557, 0.7602], ["Sc", 0.7064, 0.4944, 0.5501], ["O", 0.1807, 0.6414, 0.1958], ["Sc", 0.2049, 0.3705, 0.0984], ["O", 0.2077, 0.6329, 0.6788], ["Sc", 0.5066, 0.7373, 0.4988], ["O", 0.3527, 0.0379, 0.9608], ["O", 0.3099, 0.4633, 0.3763], ["O", 0.2758, 0.0878, 0.5045], ["O", 0.9339, 0.7995, 0.586], ["Ti", 0.8639, 0.6769, 0.6636], ["O", 0.3132, 0.2449, 0.1867], ["O", 0.5423, 0.3955, 0.5815], ["Ti", 0.7809, 0.2533, 0.7396], ["O", 0.8164, 0.1475, 0.1433], ["O", 0.3985, 0.5975, 0.5418], ["O", 0.0359, 0.1121, 0.5583], ["O", 0.1605, 0.1488, 0.7797], ["Ti", 0.0918, 0.2962, 0.8659], ["O", 0.5217, 0.0691, 0.5165], ["O", 0.9145, 0.2439, 0.3479], ["Sc", 0.6638, 0.2488, 0.053], ["O", 0.0568, 0.3586, 0.5012], ["O", 0.8253, 0.5413, 0.9372], ["Ti", 0.0651, 0.2981, 0.3394], ["O", 0.3458, 0.0221, 0.7328], ["O", 0.0678, 0.7169, 0.9885], ["O", 0.8202, 0.9713, 0.5253], ["Ti", 0.6139, 0.7881, 0.7421], ["O", 0.0998, 0.0253, 0.0806], ["O", 0.4683, 0.2772, 0.4035], ["Ti", 0.4904, 0.4751, 0.0783], ["O", 0.7, 0.6286, 0.6905]]}, "structure_after_r2scan": {"lattice_angstrom": [[11.383, 0.093, 0.154], [0.093, 11.359, -0.168], [0.154, -0.168, 11.571]], "sites_fractional": [["Ti", 0.1809, 0.8024, 0.2676], ["Sc", 0.7517, 0.278, 0.2814], ["O", 0.6098, 0.5912, 0.4515], ["Ti", 0.3828, 0.0055, 0.574], ["O", 0.461, 0.2069, 0.8251], ["O", 0.7188, 0.4154, 0.7304], ["Ti", 0.2023, 0.5565, 0.3393], ["Ti", 0.0171, 0.2607, 0.625], ["Ti", 0.8789, 0.1253, 0.4601], ["O", 0.1047, 0.3778, 0.722], ["Ti", 0.5902, 0.2439, 0.505], ["O", 0.2807, 0.7142, 0.3629], ["O", 0.9864, 0.9688, 0.7662], ["O", 0.6194, 0.8441, 0.593], ["O", 0.0183, 0.8216, 0.2142], ["O", 0.2166, 0.8365, 0.112], ["O", 0.7669, 0.0693, 0.748], ["O", 0.5693, 0.6292, 0.1225], ["O", 0.8584, 0.2486, 0.5784], ["Ti", 0.7494, 0.9919, 0.1147], ["O", 0.8807, 0.5511, 0.5648], ["O", 0.9343, 0.2692, 0.7714], ["O", 0.9834, 0.2048, 0.9564], ["Ti", 0.5589, 0.7427, 0.021], ["O", 0.6372, 0.6981, 0.8891], ["Ti", 0.1432, 0.0139, 0.4466], ["O", 0.1187, 0.4273, 0.2597], ["O", 0.7184, 0.1414, 0.4238], ["O", 0.5667, 0.8296, 0.3648], ["O", 0.1168, 0.6006, 0.4707], ["O", 0.6903, 0.2516, 0.8752], ["Ti", 0.467, 0.2793, 0.2341], ["Ti", 0.1456, 0.9804, 0.7439], ["Sc", 0.4777, 0.4658, 0.429], ["O", 0.9763, 0.0113, 0.376], ["O", 0.1609, 0.921, 0.5959], ["Ti", 0.0466, 0.8619, 0.0717], ["Ti", 0.9755, 0.1309, 0.0844], ["O", 0.0776, 0.2316, 0.1637], ["Sc", 0.2449, 0.6737, 0.0439], ["Sc", 0.6532, 0.9683, 0.4433], ["Ti", 0.3182, 0.148, 0.8632], ["O", 0.6277, 0.2156, 0.6615], ["O", 0.1507, 0.1678, 0.3568], ["O", 0.1994, 0.8743, 0.8395], ["O", 0.0839, 0.4329, 0.9656], ["Sc", 0.2117, 0.1031, 0.1972], ["O", 0.2275, 0.9638, 0.3063], ["O", 0.095, 0.8336, 0.4187], ["Ti", 0.3606, 0.6017, 0.6938], ["Sc", 0.3725, 0.8862, 0.8625], ["O", 0.7423, 0.3715, 0.1475], ["O", 0.3712, 0.8515, 0.5333], ["O", 0.4992, 0.4408, 0.243], ["Sc", 0.0696, 0.5209, 0.615], ["Sc", 0.9902, 0.5743, 0.919], ["O", 0.7866, 0.8199, 0.7587], ["Sc", 0.2157, 0.7498, 0.529], ["Ti", 0.9262, 0.8554, 0.4277], ["O", 0.6563, 0.8445, 0.0954], ["Sc", 0.6864, 0.7736, 0.2568], ["O", 0.6004, 0.1927, 0.2171], ["O", 0.8959, 0.9467, 0.0532], ["O", 0.4538, 0.7325, 0.7362], ["O", 0.688, 0.3601, 0.4304], ["O", 0.8253, 0.7618, 0.3629], ["O", 0.3345, 0.5016, 0.0642], ["O", 0.7333, 0.9511, 0.2694], ["O", 0.3918, 0.4689, 0.7612], ["O", 0.9764, 0.6179, 0.7527], ["Ti", 0.6988, 0.542, 0.8493], ["Sc", 0.6086, 0.0877, 0.8426], ["O", 0.6568, 0.0658, 0.0061], ["O", 0.4016, 0.7567, 0.9836], ["O", 0.5551, 0.9167, 0.8304], ["O", 0.5743, 0.4728, 0.9193], ["O", 0.5034, 0.3165, 0.0633], ["Ti", 0.8556, 0.9434, 0.6911], ["O", 0.2311, 0.2658, 0.9499], ["Sc", 0.5317, 0.3573, 0.7629], ["Sc", 0.7078, 0.4897, 0.5531], ["O", 0.1791, 0.6384, 0.1968], ["Sc", 0.202, 0.3679, 0.098], ["O", 0.2046, 0.6369, 0.6769], ["Sc", 0.5129, 0.7368, 0.4988], ["O", 0.3531, 0.0382, 0.9605], ["O", 0.3116, 0.4602, 0.3778], ["O", 0.2744, 0.0892, 0.5074], ["O", 0.9304, 0.798, 0.5827], ["Ti", 0.8614, 0.6777, 0.6642], ["O", 0.3161, 0.2426, 0.182], ["O", 0.538, 0.395, 0.5832], ["Ti", 0.7756, 0.2505, 0.7387], ["O", 0.8201, 0.1457, 0.1463], ["O", 0.3957, 0.6036, 0.5407], ["O", 0.033, 0.1146, 0.5563], ["O", 0.1602, 0.1483, 0.7827], ["Ti", 0.0876, 0.2938, 0.8652], ["O", 0.521, 0.0692, 0.5168], ["O", 0.9161, 0.2448, 0.3502], ["Sc", 0.6751, 0.2498, 0.0529], ["O", 0.0599, 0.3599, 0.503], ["O", 0.8228, 0.5442, 0.9356], ["Ti", 0.0672, 0.3006, 0.344], ["O", 0.3438, 0.0179, 0.7333], ["O", 0.0721, 0.7109, 0.9905], ["O", 0.8207, 0.9735, 0.5235], ["Ti", 0.6124, 0.7903, 0.7419], ["O", 0.1017, 0.022, 0.0825], ["O", 0.4703, 0.2756, 0.4], ["Ti", 0.4928, 0.4745, 0.0819], ["O", 0.698, 0.6295, 0.6917]]}, "run_times": ["r²SCAN and HSE06 on the channel's crystal in our DFT code (8 atoms): 8 s on 16 vCPUs (Intel Xeon).", "melt, quench and vibrations of the glass with PET-MAD, 6 runs (112 atoms): 1,436 to 2,249 s each on 4 vCPUs (AMD EPYC, Intel Xeon).", "r²SCAN relaxation of the glass in our DFT code, 6 runs (112 atoms): 162 to 376 s each on 16 vCPUs (AMD EPYC, Intel Xeon).", "levels of the glass in our DFT code, once with HSE06 and twice with dielectric-dependent PBE0, 6 runs (112 atoms): 349 to 673 s each on 16 vCPUs (AMD EPYC, Intel Xeon).", "melt and quench of the insulator on the channel with PET-MAD, 10 runs (278 atoms): 983 to 1,704 s each on 16 vCPUs (AMD EPYC, Intel Xeon).", "r²SCAN relaxation of the stack in our DFT code, 10 runs (374 atoms): 190 to 573 s each on 16 vCPUs (AMD EPYC, Intel Xeon)."]}